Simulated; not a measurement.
{"formula": "KLi2PbF8", "space_group": "P-1", "property": "band gap", "method": {"name": "HSE06, without phonons or spin–orbit coupling, but for the values that name the coupling", "program": "dft", "known_error": "We have no test on such magnets, and in our tests on 44 magnetic insulators of 3d metals HSE06 missed the measured gap by 0.7 eV on average."}, "notes": ["The least direct gap is taken within one spin.", "That is with the moments along c, and is only an estimate, since a magnet's band edges may be other states in the two methods.", "Coordinates of k are in the reciprocal axes of the conventional cell.", "The remaining notes are on the crystal's structure and ground state.", "r²SCAN can choose the wrong magnetic order, or give one to a crystal that really has none."], "caution": "The crystal's structure or ground state is in some doubt; see the notes after the results.", "values": {"band_gap_eV": 4.25, "gap_type": "indirect", "valence_top_at": "zone-boundary point k = (0.5, −0.5, 0)", "conduction_bottom_at": "zone-boundary point k = (0.5, 0, 0)", "least_direct_gap_eV": 4.3, "least_direct_gap_at": "zone-boundary point k = (0.5, 0, 0)", "band_gap_with_spin_orbit_eV": 4.25, "sizes_of_the_largest_moments_within_atomic_spheres_μB": {"F": 0.48}}, "structure": {"cell": {"a": 4.751, "b": 4.731, "c": 7.652, "alpha": 92.48, "beta": 91.02, "gamma": 92.49}, "sites": [["K", "1a", 0, 0, 0], ["Li", "2i", 0.476, 0.5088, 0.2979], ["Pb", "1b", 0, 0, 0.5], ["F", "2i", 0.2357, 0.1703, 0.3028], ["F", "2i", 0.2276, 0.2026, 0.7065], ["F", "2i", 0.2795, 0.6715, 0.5026], ["F", "2i", 0.3325, 0.5604, 0.0606]], "relaxed_in": "r²SCAN", "starting_structure": "a calculated one from the Alexandria database"}, "ground_state": {"method": "r²SCAN", "program": "dft", "energy_above_hull_meV_per_atom": 52, "band_gap_eV": 2.35, "band_gap_with_spin_orbit_eV": 2.35, "magnetic_order": "ferromagnetic", "kind_of_order_is_decided_in_this_method": false}, "notes_on_the_results": {"notes": ["Both edges belong to the minority spin.", "Spin–orbit coupling doesn't change the gap in r²SCAN on this structure, and so is taken not to change HSE06's.", "The remaining notes are on the crystal's structure and ground state.", "The magnetic order is undecided, since the lowest states are too close to rank with confidence.", "The gap depends on the order: in r²SCAN and on the same k-points, another state, with opposed spins and no net moment, has a gap that is 0.05 eV wider."]}, "run_times": {"this_property": ["HSE06 single point with band energies (12 atoms, 50 k-points, bands at 8 k-points, spin-polarised): 48 s on 16 vCPUs (Intel Xeon)."]}}